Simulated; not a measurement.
{"material": "amorphous SiO₂/largely crystalline HfO₂ with an oxide layer of Zr, at 10.9×10¹⁴ cations/cm²", "family": "thinner and thicker dipole layers between amorphous silica and largely crystalline hafnia", "design": {"dopant": "Zr", "codopant": null, "share": 50, "cations": 12}, "added_cations_1e14_per_cm2": {"Zr": 10.88}, "method": "Learned potentials made this structure. NEP89 quenched the two films, and PET-MAD relaxed them, and then, with every mass set to 25 u, melted the middle of the stack at 5000 K, held it at 3200 K for 4.5 ps, cooled it to 1400 K in 9 ps and then to 100 K, and relaxed it. r²SCAN at 500 eV (PAW, Γ point, dipole correction) then relaxed it for up to 12 steps, towards 0.12 eV/Å. Atoms tagged 0 stayed where the potentials put them, and those tagged 2 moved as one body. The undoped stacks' and crystalline oxides' values were calculated beforehand in the DFT code, with the same PAW files. A threshold shift is the vacuum step of a blank, which is the same stack with a layer of HfO₂, less this stack's. The blank's layer has as many cations as this one. What HSE06 adds to the blank is taken from a blank with eight. No cell was tested for whether bonds still join the silica to the hafnia.", "check_against_measurements": "At this dose the method failed its check. With La, Al and Y, mean shifts from the blank were 0.37 V off, where predicting no shift gives 0.29, though the three came out in the measured order. From the stack with no layer, which wasn't the check's zero, they were 0.20 V off. The measured values were interpolated or scaled from other doses, and the other elements and quantities are unchecked at this one. No measured shift was compared for Zr.", "limits": "There is no silicon channel, gate metal or fixed charge, and the layer was put at the interface by hand. The potentials have no explicit long-range electrostatics. PET-MAD's energies favour large dipoles more than r²SCAN's do, so it probably exaggerates differences between layers. The slab's free faces can set its gap. The melt's height is fixed by an assumed volume for each oxide, which the added thickness mostly repeats.", "note": "This is one small glass. Its step scatters from glass to glass by 0.6 to 1.2 V, depending on the layer, so only the mean of many is a prediction. A state's shares are as the DFT code divides it among the atoms, and another division would give other shares.", "zero_of_the_shifts": "The blank only adds HfO₂ to HfO₂, which should shift nothing, yet its vacuum step lies 0.41 ± 0.05 V from that of the stack with no layer, for an unknown cause. So the zero of these shifts is unsure by about that much, and those from the blank were mostly more negative than the measured ones. This layer's mean shift is negative from the blank and positive from the stack with no layer, so the calculation doesn't show which way it moves a threshold.", "threshold_shift_of_all_cells_V": {"mean": -0.118, "standard_error": 0.066, "cells": 128, "mean_from_the_stack_with_no_layer": 0.292}, "r2SCAN": {"vacuum_step_hafnia_less_silica_eV": -1.543, "slab_gap_eV": 4.311, "highest_filled_state_shares": {"O": 0.96, "Si": 0.0, "Hf": 0.02, "Zr": 0.02}, "lowest_empty_state_shares": {"O": 0.34, "Si": 0.0, "Hf": 0.12, "Zr": 0.54}, "threshold_shift_V": 0.474, "largest_force_left_eV_per_angstrom": 0.211, "dopants": {"Zr": {"effective_coordination_number": 5.26, "oxygen_bond_angstrom": 2.086, "share_of_its_oxygens_on_Si": 0.21, "share_of_its_oxygens_on_Hf": 0.58}}, "Si_O_Si_bridges": 44, "oxygens_on_one_Si": 8, "O_O_bonds": 0}, "HSE06_on_that_structure": {"vacuum_step_hafnia_less_silica_eV": -1.659, "slab_gap_eV": 5.432}, "structure_from_the_learned_potentials": {"cell_angstrom": [10.5, 10.5, 30.0], "elements": "O O Si O Si O Si O O O O Si O Si O O Si O O O O O O Si O O O O Si O O O Si Si Si O O Si O O Si O Si O O Si Si O O Si O Si Si O Si Si O O O O O O O O O O O Si O O Si Si O O Hf Hf O O O Hf Hf O O O O Hf Hf O Hf O Hf Hf O O O O O O O Hf Hf O O O O O O O O O Hf Hf O O O Hf Hf O O Hf O Hf O O O O Hf O Hf Hf O Hf Hf O O O O O Hf O Hf O O O O Zr O Zr Zr O Zr Zr O O O O O O O O O O O O Zr Zr Zr Zr O O Zr O Zr Zr O O O O O O", "tags": "000011001110110101010000001100001000010110110011101011110100011001001010111221221112122122212111212211112111122112121222212221112221122212121221111111111111111111111111111111111111", "positions_angstrom": [[2.664, 7.051, 7.32], [5.564, 3.476, 7.792], [6.219, 0.589, 6.822], [2.446, 10.055, 8.732], [4.892, 4.1, 11.648], [7.469, 9.784, 10.149], [6.163, 3.412, 6.291], [1.375, 8.033, 5.287], [9.714, 9.93, 12.873], [6.83, 6.673, 9.895], [10.318, 7.119, 12.066], [8.824, 4.387, 7.109], [5.39, 5.661, 11.734], [5.632, 1.331, 11.895], [7.292, 1.156, 7.934], [1.053, 5.509, 10.458], [5.41, 6.345, 5.798], [4.157, 6.975, 9.717], [6.736, 7.254, 5.488], [0.126, 10.06, 10.125], [0.376, 8.959, 7.539], [8.032, 5.595, 7.789], [9.531, 3.603, 8.349], [0.558, 3.048, 8.371], [3.46, 4.846, 8.37], [6.916, 9.828, 6.087], [8.048, 5.18, 13.963], [5.741, 1.189, 10.255], [0.179, 8.973, 5.94], [4.008, 6.889, 5.104], [3.392, 2.081, 8.392], [5.607, 4.732, 5.474], [0.597, 4.088, 11.05], [7.649, 8.38, 6.279], [3.836, 6.4, 8.247], [9.908, 4.815, 5.969], [5.872, 1.86, 5.825], [0.27, 10.46, 11.715], [5.21, 6.528, 7.396], [1.315, 7.899, 9.812], [9.094, 2.423, 11.622], [7.77, 8.082, 7.89], [5.457, 6.938, 10.691], [9.419, 6.902, 9.606], [9.162, 8.438, 5.642], [3.307, 0.58, 7.769], [8.021, 6.816, 8.834], [10.473, 1.556, 11.722], [9.476, 3.909, 11.071], [0.934, 4.253, 5.863], [0.894, 4.042, 12.658], [4.21, 3.451, 8.655], [7.204, 0.827, 9.594], [6.662, 0.168, 12.454], [1.046, 9.276, 9.006], [6.899, 9.262, 11.623], [0.987, 2.714, 5.242], [4.731, 3.601, 10.156], [1.383, 4.032, 7.392], [1.86, 5.415, 5.23], [4.829, 0.07, 7.518], [1.146, 3.062, 9.879], [8.193, 1.782, 10.449], [2.594, 0.757, 6.314], [7.766, 3.491, 6.31], [8.66, 2.629, 13.172], [0.278, 0.039, 5.434], [2.464, 6.873, 5.7], [5.493, 8.418, 11.372], [0.528, 1.597, 7.623], [0.251, 6.908, 10.524], [1.073, 1.298, 6.093], [2.058, 4.832, 19.706], [0.3, 3.024, 17.476], [8.724, 5.333, 20.785], [2.444, 8.775, 24.476], [0.974, 8.778, 23.082], [6.009, 2.137, 15.416], [8.944, 8.786, 22.875], [2.446, 1.773, 24.475], [8.784, 8.843, 20.697], [7.564, 0.18, 20.796], [3.48, 3.194, 17.11], [1.298, 0.027, 24.896], [2.388, 10.369, 20.907], [2.445, 5.271, 24.473], [10.362, 3.525, 23.36], [4.896, 7.065, 21.218], [7.698, 5.277, 24.46], [3.743, 7.024, 24.846], [5.108, 7.026, 23.37], [3.618, 1.685, 20.81], [3.742, 0.024, 24.851], [7.711, 3.599, 20.576], [10.045, 7.127, 21.166], [8.458, 3.41, 15.929], [8.945, 1.776, 22.878], [1.39, 3.728, 15.168], [0.977, 5.274, 23.077], [5.106, 0.026, 23.372], [3.756, 5.38, 20.72], [4.82, 8.862, 19.179], [4.889, 1.811, 19.304], [2.362, 6.992, 20.832], [3.69, 8.78, 22.89], [7.42, 9.022, 18.9], [7.563, 6.884, 20.333], [4.415, 3.537, 21.276], [5.03, 0.202, 17.373], [6.22, 8.777, 23.076], [5.109, 3.525, 23.369], [0.623, 3.48, 19.408], [10.195, 3.419, 21.235], [6.222, 1.774, 23.083], [1.918, 0.362, 17.571], [10.363, 7.026, 23.358], [3.486, 8.665, 20.752], [8.995, 7.029, 24.828], [6.552, 0.024, 24.894], [7.697, 8.777, 24.461], [8.948, 5.278, 22.875], [0.976, 7.038, 15.814], [1.298, 3.526, 24.896], [8.993, 0.028, 24.838], [3.694, 1.772, 22.889], [2.723, 6.373, 15.034], [1.01, 10.475, 19.445], [9.145, 8.14, 15.198], [7.7, 1.775, 24.466], [10.36, 0.028, 23.363], [3.742, 3.521, 24.845], [8.74, 8.378, 17.363], [8.657, 1.874, 20.818], [6.222, 5.277, 23.075], [6.553, 3.529, 24.891], [1.3, 7.023, 24.891], [5.913, 4.328, 16.862], [8.993, 3.527, 24.831], [1.084, 6.738, 19.198], [3.694, 5.272, 22.889], [5.38, 2.349, 17.298], [0.976, 1.777, 23.081], [6.554, 7.028, 24.889], [10.31, 1.57, 15.355], [4.899, 0.016, 21.189], [3.13, 10.343, 13.703], [9.811, 1.574, 19.166], [10.079, 10.069, 14.82], [2.51, 4.718, 13.886], [1.687, 10.035, 12.354], [3.684, 9.284, 17.16], [4.016, 5.505, 16.737], [10.357, 7.217, 17.484], [2.531, 1.288, 14.777], [2.154, 8.674, 18.96], [10.025, 5.262, 19.267], [4.215, 0.9, 12.459], [4.664, 7.382, 17.068], [5.899, 2.948, 12.345], [4.73, 5.578, 18.95], [1.916, 1.998, 19.788], [2.116, 6.226, 17.472], [8.935, 10.317, 16.614], [1.179, 8.984, 15.263], [8.915, 6.956, 13.495], [6.066, 0.093, 19.359], [1.886, 2.126, 16.434], [9.824, 3.743, 14.439], [7.381, 6.951, 17.386], [7.224, 1.639, 18.157], [9.028, 1.839, 17.129], [10.136, 10.469, 21.222], [6.484, 3.952, 14.934], [6.068, 7.156, 18.825], [3.474, 4.008, 12.347], [7.716, 8.169, 12.478], [4.522, 4.671, 14.798], [3.873, 9.301, 15.232], [0.008, 5.827, 14.571], [9.979, 9.04, 19.099]]}, "structure_after_r2SCAN": {"cell_angstrom": [10.5, 10.5, 30.0], "elements": "O O Si O Si O Si O O O O Si O Si O O Si O O O O O O Si O O O O Si O O O Si Si Si O O Si O O Si O Si O O Si Si O O Si O Si Si O Si Si O O O O O O O O O O O Si O O Si Si O O Hf Hf O O O Hf Hf O O O O Hf Hf O Hf O Hf Hf O O O O O O O Hf Hf O O O O O O O O O Hf Hf O O O Hf Hf O O Hf O Hf O O O O Hf O Hf Hf O Hf Hf O O O O O Hf O Hf O O O O Zr O Zr Zr O Zr Zr O O O O O O O O O O O O Zr Zr Zr Zr O O Zr O Zr Zr O O O O O O", "tags": "000011001110110101010000001100001000010110110011101011110100011001001010111221221112122122212111212211112111122112121222212221112221122212121221111111111111111111111111111111111111", "positions_angstrom": [[2.664, 7.051, 7.32], [5.564, 3.476, 7.792], [6.219, 0.589, 6.822], [2.446, 10.055, 8.732], [4.778, 4.246, 11.568], [7.429, 9.886, 10.208], [6.163, 3.412, 6.291], [1.375, 8.033, 5.287], [9.484, 10.081, 12.791], [6.812, 6.732, 9.896], [10.288, 7.193, 12.029], [8.824, 4.387, 7.109], [5.356, 5.764, 11.729], [5.472, 1.485, 11.779], [7.292, 1.156, 7.934], [1.04, 5.561, 10.412], [5.41, 6.345, 5.798], [4.129, 7.012, 9.703], [6.736, 7.254, 5.488], [0.094, 10.123, 10.091], [0.376, 8.959, 7.539], [8.032, 5.595, 7.789], [9.531, 3.603, 8.349], [0.558, 3.048, 8.371], [3.46, 4.846, 8.37], [6.916, 9.828, 6.087], [7.853, 5.319, 13.776], [5.666, 1.26, 10.164], [0.179, 8.973, 5.94], [4.008, 6.889, 5.104], [3.392, 2.081, 8.392], [5.607, 4.732, 5.474], [0.545, 4.14, 10.966], [7.649, 8.38, 6.279], [3.836, 6.4, 8.247], [9.908, 4.815, 5.969], [5.872, 1.86, 5.825], [0.079, 10.566, 11.666], [5.21, 6.528, 7.396], [1.302, 7.965, 9.838], [8.991, 2.571, 11.521], [7.77, 8.082, 7.89], [5.431, 7.018, 10.672], [9.407, 6.933, 9.584], [9.162, 8.438, 5.642], [3.307, 0.58, 7.769], [8.005, 6.817, 8.829], [10.344, 1.66, 11.622], [9.419, 4.02, 10.914], [0.934, 4.253, 5.863], [0.744, 4.056, 12.57], [4.21, 3.451, 8.655], [7.148, 0.888, 9.575], [6.38, 0.277, 12.44], [1.029, 9.313, 8.996], [6.777, 9.378, 11.651], [0.987, 2.714, 5.242], [4.828, 3.662, 10.106], [1.383, 4.032, 7.392], [1.86, 5.415, 5.23], [4.829, 0.07, 7.518], [1.154, 3.085, 9.866], [8.073, 1.915, 10.39], [2.594, 0.757, 6.314], [7.766, 3.491, 6.31], [8.508, 2.798, 13.034], [0.278, 0.039, 5.434], [2.464, 6.873, 5.7], [5.407, 8.511, 11.319], [0.528, 1.597, 7.623], [0.231, 6.951, 10.497], [1.073, 1.298, 6.093], [1.78, 4.914, 19.517], [0.094, 3.158, 17.136], [8.418, 5.439, 20.417], [2.162, 8.911, 24.109], [0.691, 8.914, 22.716], [5.853, 2.213, 15.118], [8.662, 8.922, 22.508], [2.164, 1.909, 24.108], [8.429, 8.993, 20.336], [7.263, 0.283, 20.427], [3.342, 3.364, 16.908], [1.016, 0.162, 24.53], [2.138, 10.558, 20.622], [2.163, 5.407, 24.106], [10.079, 3.66, 22.993], [4.66, 7.224, 20.845], [7.416, 5.413, 24.093], [3.461, 7.16, 24.479], [4.826, 7.162, 23.003], [3.38, 1.826, 20.44], [3.46, 0.16, 24.484], [7.413, 3.724, 20.203], [9.828, 7.254, 20.762], [8.282, 3.437, 15.679], [8.662, 1.912, 22.511], [1.418, 3.684, 14.924], [0.694, 5.41, 22.71], [4.824, 0.161, 23.006], [3.551, 5.508, 20.367], [4.429, 9.001, 18.757], [4.692, 1.95, 18.97], [2.161, 7.063, 20.616], [3.408, 8.915, 22.523], [7.067, 9.144, 18.505], [7.333, 7.042, 19.944], [4.198, 3.666, 20.924], [4.667, 0.382, 16.986], [5.938, 8.913, 22.71], [4.827, 3.661, 23.003], [0.352, 3.589, 19.097], [9.891, 3.523, 20.896], [5.94, 1.91, 22.716], [1.595, 0.414, 17.33], [10.081, 7.162, 22.992], [3.178, 8.804, 20.403], [8.713, 7.165, 24.461], [6.27, 0.16, 24.528], [7.415, 8.913, 24.095], [8.666, 5.414, 22.508], [0.797, 7.071, 15.744], [1.016, 3.662, 24.53], [8.711, 0.164, 24.472], [3.412, 1.908, 22.522], [2.542, 6.444, 14.869], [0.725, 10.592, 19.182], [9.362, 8.203, 15.002], [7.418, 1.91, 24.099], [10.078, 0.164, 22.996], [3.46, 3.657, 24.479], [8.552, 8.521, 17.059], [8.346, 1.987, 20.464], [5.94, 5.413, 22.709], [6.271, 3.665, 24.524], [1.018, 7.159, 24.524], [5.766, 4.444, 16.528], [8.711, 3.663, 24.464], [0.794, 6.806, 19.084], [3.412, 5.408, 22.523], [5.251, 2.497, 16.981], [0.694, 1.913, 22.714], [6.272, 7.164, 24.523], [10.269, 1.665, 15.082], [4.626, 0.13, 20.821], [3.15, 10.448, 13.443], [9.556, 1.741, 18.846], [10.277, 10.154, 14.634], [2.393, 4.839, 13.676], [1.396, 10.129, 12.528], [3.426, 9.408, 16.536], [3.807, 5.573, 16.468], [10.118, 7.346, 17.378], [2.558, 1.084, 14.864], [1.67, 8.752, 18.885], [9.733, 5.319, 18.94], [3.957, 1.19, 12.158], [4.42, 7.502, 16.702], [5.73, 3.083, 12.34], [4.513, 5.703, 18.584], [1.712, 2.141, 19.365], [1.901, 6.29, 17.306], [8.854, 10.397, 16.2], [1.374, 9.006, 15.385], [8.821, 6.994, 13.394], [5.724, 0.174, 18.978], [1.788, 2.222, 16.332], [9.805, 3.738, 14.34], [7.146, 7.142, 16.96], [7.02, 1.661, 17.819], [8.832, 1.876, 16.825], [9.835, 10.627, 20.896], [6.354, 4.025, 14.598], [5.79, 7.344, 18.379], [3.26, 4.241, 12.006], [7.594, 8.297, 12.514], [4.336, 4.71, 14.49], [4.068, 9.273, 14.698], [-0.145, 5.772, 14.517], [9.552, 9.347, 18.749]]}, "run_times": ["melt and quench of 2 cells with the learned potential PET-MAD, 64 runs (180 atoms): 3,702 to 5,894 s each on 4 vCPUs (AMD EPYC, Intel Xeon).", "r²SCAN relaxation, 128 runs (180 atoms): 91 to 1,520 s each on 16 vCPUs (AMD EPYC, Intel Xeon).", "HSE06 single point, 4 runs (180 atoms): 464 to 622 s each on 16 vCPUs (AMD EPYC)."]}